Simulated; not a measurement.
{"formula": "YInSeS", "space_group": "P-6m2", "property": "electronic permittivity and Born charges", "method": {"name": "HSE06 perturbation theory, with the ions held, on the structure from r²SCAN+rVV10", "program": "dft", "known_error": "In our tests of HSE06 on 19 crystals without moments, the electronic permittivity was typically 2% from the measured one, and at worst 35% too low."}, "notes": ["The indices and the reflectance, at normal incidence, hold well below the gap and above the vibrations, and the polarisability is by Clausius and Mossotti's relation. A single permittivity is a mean over directions, and the single index and the reflectance follow from the mean electronic permittivity. The principal indices are listed lowest first, and the birefringence is their spread.", "Tensors have x along a and y in the plane of a and b, and a Born tensor is that of the atom at its site's listed position, with a row for each direction of the field. An element's sites are numbered in the structure's order.", "The structure's stability wasn't tested in HSE06."], "caution": "Some of these results are doubtful; see the notes after them.", "structure": {"cell": {"a": 4.017, "c": 15.207}, "sites": [["Y", "2g", 0, 0, 0.2426], ["In", "1c", "1/3", "2/3", 0], ["In", "1f", "2/3", "1/3", 0.5], ["Se", "2h", "1/3", "2/3", 0.3517], ["S", "2i", "2/3", "1/3", 0.1453]], "relaxed_in": "r²SCAN+rVV10", "starting_structure": "a calculated one from the Open Quantum Materials Database"}, "values": {"electronic_permittivity": 7.79, "refractive_index": 2.79, "principal_refractive_indices": [2.732, 2.732, 2.904], "birefringence": 0.172, "reflectance_below_the_gap": 0.223, "electronic_polarisability_Å3_per_formula_unit": 17.6, "electronic_permittivity_tensor": [[7.46, 0, 0], [0, 7.46, 0], [0, 0, 8.43]], "born_charges_e": [{"site": "Y", "mean": 3.67, "tensor": [[4.0, 0, 0], [0, 4.0, 0], [0, 0, 3.02]]}, {"site": "In1", "mean": 2.49, "tensor": [[1.87, 0, 0], [0, 1.87, 0], [0, 0, 3.74]]}, {"site": "In2", "mean": 2.36, "tensor": [[1.9, 0, 0], [0, 1.9, 0], [0, 0, 3.3]]}, {"site": "Se", "mean": -2.9, "tensor": [[-2.84, 0, 0], [0, -2.84, 0], [0, 0, -3.04]]}, {"site": "S", "mean": -3.2, "tensor": [[-3.04, 0, 0], [0, -3.04, 0], [0, 0, -3.51]]}]}, "ground_state": {"method": "r²SCAN+rVV10", "program": "dft", "energy_above_hull_meV_per_atom": 73, "magnetic_order": "none"}, "notes_on_the_results": {"notes": ["Where the gap without exact exchange is narrow or closed, as it is here, HSE06's electronic permittivity can be far off.", "The remaining notes are on the crystal's structure and ground state.", "At its size, the gap in r²SCAN+rVV10 is typically 20 to 40% too narrow, by our tests, and can be under half the real one."]}, "run_times": {"this_property": ["HSE06 single point (8 atoms, 50 k-points): 9 s on 16 vCPUs (AMD EPYC).", "HSE06 DFPT permittivity and Born charges with their ground state (8 atoms, 50 k-points, further k-points of its own for the field's response): 1.9 min on 32 vCPUs (Intel Xeon).", "Together these used 63 vCPU-minutes."]}}